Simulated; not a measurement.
{"formula": "SrCuTeF", "space_group": "P4/nmm", "property": "point defect", "of": {"defect": "Te vacancy"}, "method": {"name": "DD-RSH-CAM supercell at one k-point, with the atoms held where r²SCAN left them after a search in PBEsol, and corrected for its size", "program": "VASP 6.6.1, with our DFT code for the band gap and the permittivities, and pydefect 0.10.1 for the correction", "known_error": "Seven anion vacancies' levels were 0.2 eV from measured ones on average."}, "notes": ["Charges from +2 to −4 were calculated, in a supercell of 48 atoms whose images lie 9.5 Å apart. There, at one mean-value k-point, away from Γ, VASP relaxed 18 defect structures with PBEsol, and then, with r²SCAN, the best at each charge that the defect held. A relaxation stops, often at its first step in the second functional, once it is predicted to gain under 4 meV more in the first or 8 meV in the second, and that gain is counted. One that runs out of steps may have up to 50 meV left. The size correction (after Kumagai and Oba) uses a static permittivity of 12.1 to 13.1 by axis.", "The remaining notes are on the crystal's structure and ground state.", "r²SCAN puts Cu's and Ag's filled d levels too high, so such a compound's gap is typically 0.6 to 1.1 eV too narrow, and can close.", "With spin–orbit coupling a gap in r²SCAN is usually too narrow, so it needn't be nearer the real one than the gap without."], "caution": "Some of these results are doubtful; see the notes after them.", "values": {"host_band_gap_eV": 3.24, "stable_charges": [2, 0, -1, -2], "further_charges_may_be_stable": true, "transition_levels": [{"charges": "+2/0", "above_valence_band_eV": 0.92, "below_conduction_band_eV": 2.32}, {"charges": "0/-1", "above_valence_band_eV": 2.35, "below_conduction_band_eV": 0.89}, {"charges": "-1/-2", "above_valence_band_eV": 2.64, "below_conduction_band_eV": 0.6}]}, "structure": {"origin_choice": 2, "cell": {"a": 4.24, "c": 9.206}, "sites": [["Sr", "2c", 0.25, 0.25, 0.3542], ["Cu", "2a", 0.75, 0.25, 0], ["Te", "2c", 0.25, 0.25, 0.8262], ["F", "2b", 0.75, 0.25, 0.5]], "relaxed_in": "r²SCAN", "starting_structure": "a calculated one from the Materials Project"}, "ground_state": {"method": "r²SCAN", "program": "our DFT code", "energy_above_hull_meV_per_atom": 11, "magnetic_order": "none"}, "notes_on_the_results": {"notes": ["VASP then ran DD-RSH-CAM on seven of the defect's structures and on the perfect cell, with the atoms held. Those are the states that were stable in r²SCAN or might become so, and the hybrid hasn't tested any other charge. The valence-band top is the perfect cell's highest level, moved by r²SCAN's step from its k-point to the true top, and the gap of 3.2 eV is DD-RSH-CAM's by our DFT code. These values leave out spin–orbit coupling, which narrows the ground state's gap by 0.15 eV. DD-RSH-CAM's share of exact exchange falls from 100% at short range to 17% at long range, which is the inverse of the crystal's electronic permittivity, and is half way between at 0.4 Å. In our tests DD-RSH-CAM gives Cu₂O its measured gap, but makes those of CuCl, CuBr and CuI 0.5 to 0.8 eV too wide.", "The study in r²SCAN has these doubts. A charge more negative than −2 would be unusual for this defect, and isn't counted. Whether a charge more negative than −2 is stable isn't known, since that turns on an energy that this method can't give. The hybrid ran only on its structures, so a level beside a charge of −3 isn't settled here either.", "As the Fermi level rises through the gap, the defect's charge seems to go from +2 to 0, then −1, then −2, then −3. (+2/0) lies 0.92 eV above the valence-band top and 2.32 eV below the conduction-band bottom. It takes more than one electron at once (negative U), and there the charge +1 lies 0.46 eV higher. (0/−1) lies 2.35 eV above the valence-band top and 0.89 eV below the conduction-band bottom. (−1/−2) lies 2.64 eV above the valence-band top and 0.60 eV below the conduction-band bottom. (−2/−3) isn't settled, and came out 2.94 eV above the valence-band top and 0.30 eV below the conduction-band bottom.", "Counting from the valence-band top, the study from r²SCAN's energies, in HSE06's gap of 2.5 eV, has (+2/0) at 0.34 eV; (0/−1) at 1.82 eV; (−1/−2) at 1.97 eV; (−2/−3) at 2.39 eV. That puts (+2/0) 2.20 eV, (0/−1) 0.72 eV, (−1/−2) 0.58 eV and (−2/−3) 0.16 eV below HSE06's conduction-band bottom. Not all of that study's levels are settled.", "At a charge of +2, its 4 nearest Cu (at first 2.66 Å away) move about 0.7 Å outwards. At a charge of 0, its 4 nearest Cu (at first 2.66 Å away) move by 0.2 to 0.7 Å inwards. At a charge of −1, with one unpaired electron and 52% of the atoms' spin on four Cu, one Cu atom nearby moves 1.2 Å towards the site, and then has 3 Cu at 2.43 Å, 1 Te at 2.82 Å and 2 Sr at 3.32 Å, while one other Cu atom moves 1.1 Å towards the site. At a charge of −2, one Cu atom nearby moves 1.4 Å towards the site, and then has 3 Cu at 2.34 to 2.42 Å and 2 Sr at 3.20 Å, while one other Cu atom moves 1.4 Å towards the site. At a charge of −3, with one unpaired electron and 44% of the atoms' spin on two Cu and one Sr, one Cu atom nearby moves 2.7 Å, into the empty site, and then has 3 Cu at 2.34 to 2.38 Å and 4 Sr at 3.13 to 3.27 Å.", "At a charge of −3 the defect has more electrons than its kind usually holds. The extra electrons may be trapped on the host's atoms beside it, and no run shows whether they would be lower if trapped far away.", "At a charge of −3 it has in effect become Cu on Te's site beside a vacancy of Cu. No barrier to that change was calculated, so a plain vacancy may persist, with other levels. Only the nearest neighbours are listed, so longer bonds may be left out."]}, "run_times": {"this_property": ["Our DFT code, r²SCAN DFPT permittivity and Born charges with their ground state (8 atoms, 100 k-points, further k-points of its own for the field's response): 52 s on 4 vCPUs (AMD EPYC).", "Our DFT code, RPA@r²SCAN dielectric matrix at one q-point with its ground state (8 atoms, 4 k-points, 690 empty bands, 150 eV screening cutoff): 11 s on 16 vCPUs (AMD EPYC).", "Our DFT code, DD-RSH-CAM single point (8 atoms, 64 k-points): 23 s on 16 vCPUs (AMD EPYC).", "Our DFT code, r²SCAN single point (8 atoms, 64 k-points): 6 s on 4 vCPUs (AMD EPYC).", "Our DFT code, HSE06 single point (8 atoms, 64 k-points): 17 s on 16 vCPUs (AMD EPYC).", "Our DFT code, r²SCAN single point with band energies (8 atoms, 128 k-points, bands at 4 k-points): 9 s on 4 vCPUs (AMD EPYC).", "Our DFT code, r²SCAN DFPT Γ-point phonons, permittivity and Born charges with their ground state (8 atoms, 100 k-points, further k-points of its own for the field's response): 28 s on 16 vCPUs (AMD EPYC).", "pydefect, finite-size charge corrections, 27 runs: 2 to 4 s each on 4 vCPUs, summing to 67 s.", "Its runs, timed or not, include those on the perfect crystal, and the semilocal search for the defect's structures."]}}